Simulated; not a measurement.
{"formula": "InTa4S8", "space_group": "P6_3/mmc", "property": "band gap", "method": {"name": "HSE06, without phonons or spin–orbit coupling, but for the values that name the coupling", "program": "dft", "known_error": "In our tests HSE06 closed several narrow gaps, of up to 0.3 eV, and an optical one of 0.75 eV. A zero can also be false where the real crystal has a lower symmetry."}, "notes": ["The calculation keeps the crystal's symmetry, so it could miss a gap that needs orbitals or charges to order, or atoms to pair."], "structure": {"cell": {"a": 6.68, "c": 15.958}, "sites": [["In", "2a", 0, 0, 0], ["Ta", "2b", 0, 0, 0.25], ["Ta", "6h", 0.4942, 0.9884, 0.25], ["S", "4f", "1/3", "2/3", 0.15], ["S", "12k", 0.1675, 0.335, 0.6539]], "relaxed_in": "r²SCAN", "starting_structure": "a guess, made by putting other elements into another crystal's structure, and relaxing or resizing it with learned potentials"}, "values": {"band_gap_eV": 0.0, "band_gap_with_spin_orbit_eV": 0.0}, "ground_state": {"method": "r²SCAN", "program": "dft", "energy_above_hull_meV_per_atom": 1, "band_gap_eV": 0.0, "band_gap_with_spin_orbit_eV": 0.0, "magnetic_order": "none"}, "notes_on_the_results": {"notes": ["When HSE06 is made self-consistent with spin–orbit coupling, there is still no gap."]}, "run_times": {"this_property": ["HSE06 single point with band energies (26 atoms, 32 k-points, bands at 3 k-points): 59 s on 32 vCPUs (AMD EPYC).", "HSE06 single point (26 atoms, 32 k-points): 30 s on 32 vCPUs (AMD EPYC).", "r²SCAN+SOC single point with band energies (26 atoms, 75 k-points, with a search for the band edges over many further k-points): 27 s on 16 vCPUs (AMD EPYC).", "HSE06+SOC single point with band energies (26 atoms, 32 k-points, bands at 3 k-points): 29 min on 8 vCPUs (AMD EPYC).", "Together these used 4.7 vCPU-hours."]}}